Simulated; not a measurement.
{"formula": "InAlSb2", "space_group": "P-4m2", "property": "barrier to an ion's migration", "of": {"ion": "Al", "charge": 3, "mechanism": "interstitial", "path": "the easiest that leads in all three directions"}, "method": {"name": "r²SCAN+rVV10 in a supercell, on paths from nudged elastic bands in the learned potential PET-MAD", "program": "The DFT code, with UPET 0.3.1 and ASE 3.30 for the paths", "known_error": "For insulators' own interstitials we have compared only four barriers with measurements, and plain r²SCAN was 0.2 to 0.4 eV too low for F in three fluorites, and 0.06 for Ag in AgBr."}, "notes": ["The barrier is the least energy, above the lowest form of one isolated interstitial, at which the hops that were found join into one network in three directions. The energy to make the interstitial, its binding to other defects, and zero-point motion are left out.", "The supercell has 64 atoms and repeats every 12.7 Å, with the crystal's lattice held. The interstitial is made by adding Al³⁺, against a uniform background charge, so no polaron goes with it. A real interstitial may take a lower charge than that.", "The potential's own figures, the hops' lengths and the size corrections come from structures that the learned potential PET-MAD relaxed and DFT didn't. The potential was trained on r²SCAN, and has no notion of charge.", "Each energy has its own size correction, for the strain between the defect and its periodic copies, which the potential finds in a cell of 256 atoms.", "The search follows a limited number of forms and hops, and can miss a lower path.", "Fixed settings of the search for hops, unless a run says otherwise: BFGS relaxes the defect's forms to 0.015 eV/Å or for 150 steps, whichever comes first. Each hop is first relaxed halfway along, in up to 5 of the roomiest ways past the atoms in between. Only hops that may bear on a barrier, and a few more, get a band, by one of those ways. Another way gets one only if its middle lies below that band's top, so a lower way can be missed. A band starts with 5 to 9 images between its ends, and has springs of 1 eV/Å² and the improved tangent. FIRE moves it to 0.3 eV/Å or for 25 steps, and then, with its top image climbing and looser limits for the others, to 0.04 eV/Å or for 80 steps. A band that passes a resting place is split there. A top image that hasn't settled is then moved on its own, by BFGS. A hop is given up if its ends relax to other places, if over 0.12 eV/Å is left on its top image, or if an atom jumps over 2.2 Å between images. In a larger cell BFGS relaxes each form and saddle to 0.01 eV/Å or for 110 steps, with a saddle kept from moving along its unstable mode, or along its band if none is found. It counts as lost there if its fastest atom's distance to one of its 4 nearest neighbours changes by over 0.3 Å. Any band still running 120 minutes into the search is stopped, and so is any relaxation at 180 minutes.", "Fixed settings of the denser bands in PET-MAD: up to 12 hops that still have no saddle, and may decide the easiest path or the barrier that was asked for, get such bands from two starts, and keep the lower. Those have 7 to 35 images between their ends, whatever number the run has set, and springs of 5 eV/Å². FIRE moves them whole for up to 250 steps, and only then do their top images climb, by BFGS. They are given up 220 minutes into the search, and in this potential the search's other two limits on time are 180 minutes longer than usual.", "Fixed settings of DFT's correction of a hop: it takes up to 10 quasi-Newton steps, which start from the potential's force constants and move no atom over 0.2 Å. They end once the next is predicted to change the energy by under 0.02 eV, or 0.06 after the last that is allowed, and that change is added. A saddle whose first forces reach 0.15 eV/Å (rms) is also tested by a step off it, if any step is left.", "The values leave out spin–orbit coupling.", "The remaining notes are on the crystal's structure and ground state.", "Without spin–orbit coupling, a narrow gap in r²SCAN+rVV10 of a compound of Sb, Te, Hg or Tl can be too wide as well as too narrow.", "With spin–orbit coupling a gap in r²SCAN+rVV10 is usually too narrow, so it needn't be nearer the real one than the gap without."], "structure": {"cell": {"a": 4.476, "c": 6.34}, "sites": [["In", "1a", 0, 0, 0], ["Al", "1c", 0.5, 0.5, 0.5], ["Sb", "2g", 0, 0.5, 0.2669]], "relaxed_in": "r²SCAN+rVV10", "starting_structure": "a calculated one from the Materials Project"}, "values": {"barrier_in_all_three_directions_eV": 0.76, "hops_calculated_in_DFT": [{"between": "form A and form C", "length_Å": 2.75, "direction": "along ⟨201⟩", "saddle_above_the_lowest_form_eV": 0.73}, {"between": "form B and form C", "length_Å": 2.73, "direction": "along ⟨201⟩", "saddle_above_the_lowest_form_eV": 0.76}], "neighbours_of_the_moving_ion": {"at_the_limiting_saddle": "3 Sb at 2.74 Å, 1 Al at 2.84 Å and 2 In at 2.88 Å", "nearest_other_atom_there": "Sb at 3.86 Å", "nearest_Sb_there_had_they_not_moved": "2.70 to 2.75 Å"}, "size_correction_in_the_barrier_eV": 0.03, "by_the_learned_potential_alone": {"barrier_in_all_three_directions_eV": 0.86, "energies_along_the_limiting_hop_without_size_correction_eV": [0.2, 0.38, 0.72, 0.84, 0.67, 0.34, 0.2], "limiting_hop_bows_by_Å": 0.0}}, "ground_state": {"method": "r²SCAN+rVV10", "program": "dft", "energy_above_hull_meV_per_atom": 8, "magnetic_order": "none"}, "notes_on_the_results": {"notes": ["As the potential relaxes it, without DFT, the interstitial can rest in several forms. Form A is at (0.00, 0.00, 0.50), with 4 Sb at 2.74 Å, 4 Al at 3.23 Å and 2 In at 3.29 Å. Form B, which is 0.22 eV higher, is at (0.50, 0.50, 0.00), with 4 Sb at 2.81 Å, 2 Al at 3.22 Å and 4 In at 3.29 Å. Form C, which is 0.25 eV higher, is at (0.50, 0.00, 0.25), with 2 Al at 2.80 Å, 2 In at 2.93 Å and 6 Sb at 3.13 to 3.23 Å.", "On the potential's interstitial and saddle, r²SCAN+rVV10 found forces of 0.13 eV/Å (rms). Relaxing them in r²SCAN+rVV10 moved atoms by up to 0.26 Å. That took 1 step for the interstitial and 2 steps for the saddle.", "Of 4 candidate hops, the potential has a finished band for 2. Those with no finished band include one from form C to form C, in which 2 atoms move, by 2.75 and 2.74 Å, whose roughly relaxed middle lies at 1.32 eV.", "The easiest path, which crosses the crystal in the ab plane, takes 0.73 eV, by a calculation that rests partly on structures which only the potential relaxed.", "In the supercell the potential has 0.73 eV for the saddle that limits its own easiest path, and on the same structures, with no atom moved, a second potential, PET-OMat, has 0.77 eV.", "The remaining notes are on the crystal's structure and ground state.", "The crystal lies 8 meV per atom above another structure of this formula, one from Alexandria in space group I-42d."]}, "run_times": {"this_property": ["The learned potential PET-MAD, relaxations and nudged elastic bands for an interstitial's hops, then single points of the smaller cell in PET-OMat (65 atoms, at least 2 paths, minima and saddles relaxed again with 257 atoms): 89 s on 16 vCPUs (AMD EPYC).", "The learned potential PET-MAD, finite-difference Hessian to precondition DFT's steps, 3 runs (65 atoms): 43 to 61 s each on 4 vCPUs (AMD EPYC), summing to 2.7 min.", "r²SCAN+rVV10 single point, 10 runs (65 atoms, 1 k-point, charged cell): 12 to 19 s each on 16 vCPUs (AMD EPYC), summing to 2.4 min.", "Together these used 74 vCPU-minutes."]}}